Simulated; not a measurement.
{"formula": "NiRh3Zn6", "space_group": "P2_1/m", "property": "electric field gradients and quadrupole couplings", "method": {"name": "r²SCAN", "program": "our DFT code", "known_error": "In our tests on 74 crystals, 83 quadrupole couplings of various elements lay typically 10% from the measured ones, and within 25% four times in five, though small ones can be far off."}, "notes": ["The gradients are for atoms at rest. Vzz is the tensor's principal value of largest size. A coupling is the size of eQVzz/h, for the isotope's tabulated quadrupole moment Q (Stone, IAEA, INDC(NDS)-0833, 2021). A site's number counts its element's sites in the structure's order.", "The gradient at Ni is less sure than the known error says. In our repeats of gradients over 0.3 × 10²¹ V/m² that passed our other checks, our DFT code's and VASP's sizes differed by over a quarter at 17 of 48 sites of Ni and 12 of 44 of Ir, against 4% of all others."], "caution": "Some of these results are doubtful; see the notes after them.", "values": {"sites": {"Ni": {"Vzz_1e21_V_per_m2": -2.44, "asymmetry": 0.03, "isotope": "61Ni", "quadrupole_coupling_size_MHz": 9.55, "highest_NQR_line_MHz": 4.77}, "Rh1": {"Vzz_1e21_V_per_m2": -1.95, "asymmetry": 0.27}, "Rh2": {"Vzz_1e21_V_per_m2": 1.28, "asymmetry": 0.4}, "Rh3": {"Vzz_1e21_V_per_m2": -1.86, "asymmetry": 0.07}, "Zn1": {"Vzz_1e21_V_per_m2": 2.23, "asymmetry": 0.28, "Vzz_axis": "along its bonds to Rh and Zn", "isotope": "67Zn", "quadrupole_coupling_size_MHz": 6.57, "highest_NQR_line_MHz": 1.94}, "Zn2": {"Vzz_1e21_V_per_m2": -2.57, "asymmetry": 0.38, "Vzz_axis": "towards a neighbouring Rh", "isotope": "67Zn", "quadrupole_coupling_size_MHz": 7.57, "highest_NQR_line_MHz": 2.21}, "Zn3": {"Vzz_1e21_V_per_m2": 1.63, "asymmetry": 0.21, "Vzz_axis": "along its bonds to Rh and Zn", "isotope": "67Zn", "quadrupole_coupling_size_MHz": 4.81, "highest_NQR_line_MHz": 1.43}, "Zn4": {"Vzz_1e21_V_per_m2": 1.92, "asymmetry": 0.57, "Vzz_axis": "towards a neighbouring Rh", "isotope": "67Zn", "quadrupole_coupling_size_MHz": 5.68, "highest_NQR_line_MHz": 1.61}, "Zn5": {"Vzz_1e21_V_per_m2": 3.16, "asymmetry": 0.64, "Vzz_axis": "at 33° to its shortest bond (to Zn)", "isotope": "67Zn", "quadrupole_coupling_size_MHz": 9.31, "highest_NQR_line_MHz": 2.61}, "Zn6": {"Vzz_1e21_V_per_m2": -3.43, "asymmetry": 0.56, "Vzz_axis": "towards a neighbouring Rh", "isotope": "67Zn", "quadrupole_coupling_size_MHz": 10.1, "highest_NQR_line_MHz": 2.88}}}, "structure": {"cell": {"a": 7.138, "b": 4.249, "c": 9.098, "beta": 108.92}, "sites": [["Ni", "2e", 0.0455, 0.25, 0.4158], ["Rh", "2e", 0.2279, 0.25, 0.0079], ["Rh", "2e", 0.4523, 0.25, 0.6058], ["Rh", "2e", 0.6484, 0.25, 0.2109], ["Zn", "2e", 0.1419, 0.25, 0.7003], ["Zn", "2e", 0.3432, 0.25, 0.3117], ["Zn", "2e", 0.5362, 0.25, 0.9124], ["Zn", "2e", 0.7553, 0.25, 0.5087], ["Zn", "2e", 0.8383, 0.25, 0.8226], ["Zn", "2e", 0.9477, 0.25, 0.1289]], "relaxed_in": "r²SCAN", "starting_structure": "a calculated one from the Alexandria database"}, "ground_state": {"method": "r²SCAN", "program": "our DFT code", "energy_above_hull_meV_per_atom": 35, "magnetic_order": "none"}, "notes_on_the_results": {"notes": ["At Ni, Rh1, Rh2 and Rh3, a coarser mesh of k-points may change the gradient by up to a quarter, or by 0.04 × 10²¹ V/m² where it is small."]}, "run_times": {"this_property": ["Our DFT code, r²SCAN single point with electric field gradients, 2 runs (20 atoms): 54 s (336 k-points) and 1.8 min (700 k-points) on 16 vCPUs (Intel Xeon)."]}}